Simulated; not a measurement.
{"formula": "Mg14InGa", "space_group": "P4/mmm", "property": "plasma frequency and Fermi velocity", "method": {"name": "r²SCAN", "program": "The DFT code and BoltzTraP2 26.3.1", "known_error": "In our tests on 28 metals, its plasma frequencies missed the measured ones by 13% in the median and were mostly too high, most of all in the magnets Fe and FeSn, at 1.7 and 2.6 times the measured."}, "notes": ["BoltzTraP2 interpolated the bands from 7260 irreducible k-points. The sums over the Fermi surface are at 300 K, without spin–orbit coupling. The plasma frequency is Drude's, unscreened. All electrons are taken to have one mean free path λ, which isn't calculated. Correlations that make electrons heavier are left out."], "values": {"plasma_frequency_eV": 7.18, "rms_fermi_velocity_1e5_m_per_s": 10.6, "resistivity_times_mean_free_path_1e-16_ohm_m2": 10.5, "lowest_plasma_frequency_eV": 7.13, "highest_plasma_frequency_eV": 7.29, "resistivity_times_mean_free_path_along_best_axis_1e-16_ohm_m2": 10.2, "resistivity_times_mean_free_path_along_worst_axis_1e-16_ohm_m2": 10.6}, "structure": {"cell": {"a": 6.288, "c": 8.883}, "sites": [["Mg", "1a", 0, 0, 0], ["Mg", "1c", 0.5, 0.5, 0], ["Mg", "2e", 0, 0.5, 0.5], ["Mg", "2f", 0, 0.5, 0], ["Mg", "8r", 0.2534, 0.2534, 0.2582], ["In", "1b", 0, 0, 0.5], ["Ga", "1d", 0.5, 0.5, 0.5]], "relaxed_in": "r²SCAN", "starting_structure": "a calculated one from the Alexandria database"}, "ground_state": {"method": "r²SCAN", "program": "dft", "energy_above_hull_meV_per_atom": 26, "magnetic_order": "none"}, "notes_on_the_results": {"notes": ["The plasma frequency is 7.13 eV in the ab plane and 7.29 along c, with a root mean square of 7.18. On their own k-mesh, these sums have 0.39 states per eV and atom at the Fermi level.", "The resistivity times λ is 10.6 × 10⁻¹⁶ Ω m² in the ab plane and 10.2 along c, with a harmonic mean of 10.5."]}, "run_times": {"this_property": ["r²SCAN single point with band energies, 17 runs (16 atoms, 150 k-points): from 8 s (bands at 32 k-points) to 1.7 min (bands at 1,815 k-points) on 16 vCPUs, summing to 9.2 min.", "BoltzTraP2, band interpolation and Boltzmann transport, 6 runs (16 atoms, 9 bands): from 10 s (32 irreducible k-points) to 54 s (2,640 irreducible k-points) on 4 vCPUs (Intel Xeon), summing to 1.9 min.", "BoltzTraP2, band interpolation and Boltzmann transport (16 atoms, 9 bands, 7,260 irreducible k-points): 4.3 min on 32 vCPUs (AMD EPYC).", "Together these used 4.9 vCPU-hours."]}}